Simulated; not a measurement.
{"series": "Core levels after adsorption of the compounds MCl4 on bare Co(0001)", "what_changes": "the central atom M", "about": "These values are gathered from the members' own records, and the series may have further members that aren't given here. A pair of members is compared in the methods that have both. The methods disagree on it if two put it in opposite orders, each by more than any stated margin, and it's otherwise too close to tell if one is within that margin. Signs are counted likewise. A percentage is null where the mean size is within the margin. Agreement between methods doesn't show that they're right.", "quantities": [{"quantity": "shift of the named atom's line from the free molecule's, in eV", "methods_and_checks": ["Plane-wave PAW DFT in VASP 6.6.1, as the difference of total energies with and without a core hole, corrected on a surface for the hole's periodic images. Each functional takes the same structure, which r²SCAN+rVV10 in our DFT code relaxed, mostly from a learned potential's proposal. Each element's binding energies are tied to one measured line, so the functionals' agreement on their size shows little, and it's their changes between members that test them. The runs have a frozen core, and on our test molecules r²SCAN's 2p shifts of Al, Si, P and S were on average 6 to 7% larger than all-electron PySCF's, by up to 0.6 eV, and some metals' were off by as large a share or more. A small shift whose initial- and final-state parts nearly cancel can be off by a larger one. A member with unlike atoms of an element gives the sort that its note names. Unless the quantity names an element, that atom can be of another element from one member to the next, as the one that binds comes first. Outside metals each face has its own zero, its vacuum level, so a change of binding energy between faces includes that of their potentials, and spectra wouldn't show it as it stands. Members can differ in their site and coverage, and their own records have the known errors."], "members": [{"member": "TiCl4", "note": "2p3/2 of Ti in TiCl4, bonded to 4 Cl, and to Co of the surface; counted from free TiCl4's Ti bonded to 4 Cl; its own record has a doubt; its sort is unchecked against measurements. The runs are spin-polarised, and for such a Ti cases with and without spin compare poorly.", "r²SCAN": -5.89, "RPBE": -5.47, "PBEsol": -5.02}, {"member": "ZrCl4", "note": "3d5/2 of Zr in ZrCl4, bonded to 4 Cl, and to 3 Co of the surface; counted from free ZrCl4's Zr bonded to 4 Cl; its own record has a doubt; its sort is unchecked against measurements", "r²SCAN": -4.12, "RPBE": -4.1, "PBEsol": -3.78}, {"member": "HfCl4", "note": "4f7/2 of Hf in HfCl4, bonded to 4 Cl, and to 3 Co of the surface; counted from free HfCl4's Hf bonded to 4 Cl; its own record has a doubt; its sort is unchecked against measurements", "r²SCAN": -3.63, "RPBE": -3.64, "PBEsol": -3.38}], "agreement": {"margin": 0.1, "all methods": {"on_each_member's_sign": {"agree": 3, "disagree": 0}, "on_each_pair's_order": {"agree": 3, "disagree": 0}}, "RPBE against r²SCAN": {"on_each_member's_sign": {"agree": 3, "disagree": 0}, "on_each_pair's_order": {"agree": 3, "disagree": 0}, "mean_difference": 0.143, "mean_absolute_difference_as_percent_of_the_mean_size": 3.3, "mean_absolute_difference_in_changes_between_members_as_percent_of_their_mean_size": 19.0}, "PBEsol against r²SCAN": {"on_each_member's_sign": {"agree": 3, "disagree": 0}, "on_each_pair's_order": {"agree": 3, "disagree": 0}, "mean_difference": 0.487, "mean_absolute_difference_as_percent_of_the_mean_size": 10.7, "mean_absolute_difference_in_changes_between_members_as_percent_of_their_mean_size": 27.4}}}, {"quantity": "Cl 2p3/2 binding energy from the Fermi level, in eV", "methods_and_checks": ["Plane-wave PAW DFT in VASP 6.6.1, as the difference of total energies with and without a core hole, corrected on a surface for the hole's periodic images. Each functional takes the same structure, which r²SCAN+rVV10 in our DFT code relaxed, mostly from a learned potential's proposal. Each element's binding energies are tied to one measured line, so the functionals' agreement on their size shows little, and it's their changes between members that test them. The runs have a frozen core, and on our test molecules r²SCAN's 2p shifts of Al, Si, P and S were on average 6 to 7% larger than all-electron PySCF's, by up to 0.6 eV, and some metals' were off by as large a share or more. A small shift whose initial- and final-state parts nearly cancel can be off by a larger one. A member with unlike atoms of an element gives the sort that its note names. Unless the quantity names an element, that atom can be of another element from one member to the next, as the one that binds comes first. Outside metals each face has its own zero, its vacuum level, so a change of binding energy between faces includes that of their potentials, and spectra wouldn't show it as it stands. Members can differ in their site and coverage, and their own records have the known errors."], "members": [{"member": "TiCl4", "note": "2p3/2 of Cl in TiCl4, bonded to Ti, and to 2 Co of the surface; its sort is unchecked against measurements", "r²SCAN": 198.94, "RPBE": 198.94, "PBEsol": 198.96}, {"member": "ZrCl4", "note": "2p3/2 of Cl in ZrCl4, bonded to Zr, and to 2 Co of the surface; its sort is unchecked against measurements", "r²SCAN": 198.96, "RPBE": 198.94, "PBEsol": 198.95}, {"member": "HfCl4", "note": "2p3/2 of Cl in HfCl4, bonded to Hf, and to 2 Co of the surface; its sort is unchecked against measurements", "r²SCAN": 198.93, "RPBE": 198.92, "PBEsol": 198.92}], "agreement": {"margin": 0.1, "all methods": {"on_each_member's_sign": {"agree": 3, "disagree": 0}, "on_each_pair's_order": {"agree": 0, "disagree": 0, "too_close_to_tell": 3}}, "RPBE against r²SCAN": {"on_each_member's_sign": {"agree": 3, "disagree": 0}, "on_each_pair's_order": {"agree": 0, "disagree": 0, "too_close_to_tell": 3}, "mean_difference": -0.01, "mean_absolute_difference_as_percent_of_the_mean_size": 0.0, "mean_absolute_difference_in_changes_between_members_as_percent_of_their_mean_size": null}, "PBEsol against r²SCAN": {"on_each_member's_sign": {"agree": 3, "disagree": 0}, "on_each_pair's_order": {"agree": 0, "disagree": 0, "too_close_to_tell": 3}, "mean_difference": 0.0, "mean_absolute_difference_as_percent_of_the_mean_size": 0.0, "mean_absolute_difference_in_changes_between_members_as_percent_of_their_mean_size": null}}}, {"quantity": "shift from the substrate's own line, of a surface atom that the species has changed, in eV", "methods_and_checks": ["Plane-wave PAW DFT in VASP 6.6.1, as the difference of total energies with and without a core hole, corrected on a surface for the hole's periodic images. Each functional takes the same structure, which r²SCAN+rVV10 in our DFT code relaxed, mostly from a learned potential's proposal. Each element's binding energies are tied to one measured line, so the functionals' agreement on their size shows little, and it's their changes between members that test them. The runs have a frozen core, and on our test molecules r²SCAN's 2p shifts of Al, Si, P and S were on average 6 to 7% larger than all-electron PySCF's, by up to 0.6 eV, and some metals' were off by as large a share or more. A small shift whose initial- and final-state parts nearly cancel can be off by a larger one. A member with unlike atoms of an element gives the sort that its note names. Unless the quantity names an element, that atom can be of another element from one member to the next, as the one that binds comes first. Outside metals each face has its own zero, its vacuum level, so a change of binding energy between faces includes that of their potentials, and spectra wouldn't show it as it stands. Members can differ in their site and coverage, and their own records have the known errors."], "members": [{"member": "TiCl4", "note": "2p3/2 of surface Co bonded to 9 Co, and to Ti of the species; its own record has a doubt; its sort is unchecked against measurements", "r²SCAN": 0.17, "RPBE": 0.17, "PBEsol": 0.14}, {"member": "ZrCl4", "note": "2p3/2 of surface Co bonded to 9 Co, and to Zr of the species; its own record has a doubt; its sort is unchecked against measurements", "r²SCAN": 0.1, "RPBE": 0.1, "PBEsol": 0.07}, {"member": "HfCl4", "note": "2p3/2 of surface Co bonded to 9 Co, and to Hf of the species; its own record has a doubt; its sort is unchecked against measurements", "r²SCAN": 0.09, "RPBE": 0.07, "PBEsol": 0.05}], "agreement": {"margin": 0.1, "all methods": {"on_each_member's_sign": {"agree": 1, "disagree": 0, "too_close_to_tell": 2}, "on_each_pair's_order": {"agree": 0, "disagree": 0, "too_close_to_tell": 3}}, "RPBE against r²SCAN": {"on_each_member's_sign": {"agree": 1, "disagree": 0, "too_close_to_tell": 2}, "on_each_pair's_order": {"agree": 0, "disagree": 0, "too_close_to_tell": 3}, "mean_difference": -0.00667, "mean_absolute_difference_as_percent_of_the_mean_size": 5.6, "mean_absolute_difference_in_changes_between_members_as_percent_of_their_mean_size": null}, "PBEsol against r²SCAN": {"on_each_member's_sign": {"agree": 1, "disagree": 0, "too_close_to_tell": 2}, "on_each_pair's_order": {"agree": 0, "disagree": 0, "too_close_to_tell": 3}, "mean_difference": -0.0333, "mean_absolute_difference_as_percent_of_the_mean_size": 27.8, "mean_absolute_difference_in_changes_between_members_as_percent_of_their_mean_size": null}}}]}